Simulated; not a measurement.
{"material": "R-3c Al₂O₃(0001) on Pm-3m NiAl(111), which rearranged", "what": "A dielectric film's permittivity, and the inverse capacitance of its ideal interface, calculated in r²SCAN+rVV10", "check_against_measurements": "The interface capacitance from this method failed its check against measurements, so it is only an ideal, abrupt interface's and shouldn't be taken for a real device's. On six measured capacitors it did worse than guessing, being about 60 m²/F too low for two of amorphous Al₂O₃, for which sapphire stood in, and from 7 too low to 9 too high for the others. The permittivities were far better than guessing, but also missed the bars that were set beforehand: the static one through a few crystals with soft modes, and the electronic one narrowly.", "cell": {"method": "Both lattices are from r²SCAN+rVV10 in VASP, and the electrode is strained to fit the film. This is the pair's smallest fit, whose faces needn't be those that would grow. The learned potential PET-MAD, with D3's dispersion, relaxed 32 placings and chose the endings and how the two lie. r²SCAN+rVV10 in our DFT code then relaxed the stack to 0.01 eV/Å, within any symmetry that it nearly had, and with the electrode's last 3 Å held where that potential left it. The DFT runs have no spin. It wasn't searched for unstable modes, and nothing tests whether the two would react.", "film": {"bulk_lattice_lengths_A": [4.749, 4.749, 12.952], "atoms": 150, "thickness_between_outer_atoms_A": 20.4, "plane_at_the_interface_before_relaxing": "3 Al"}, "electrode": {"bulk_lattice_lengths_A": [2.857, 2.857, 2.857], "atoms": 48, "thickness_between_outer_atoms_A": 9.8, "plane_at_the_interface_before_relaxing": "4 Al", "strain_in_the_plane": "+1.8% and +1.8%"}, "shortest_distance_across": "1.81 Å, from the electrode's Al to the film's O"}, "warnings": ["Some of these results are doubtful; see the notes after them."], "definitions": "The permittivity is along the film's normal. For a film of thickness t, 1/C per area is t/(ε ε₀) plus this one interface's inverse capacitance, and a capacitor's other interface adds its own. t counts from where the film would begin if all its atoms had the density of its middle, and each Å by which that plane is moved into the film adds 11.29/ε m²/F. A negative value only means that the film acts thinner than t. The added oxide thickness is the same quantity in Å of SiO₂. The electrode's imperfect screening is included. A small part of that, the Fermi level's rise within its bands, was worked out from its levels outside the program. Here t counts from 0.06 Å above the electrode's highest atom. Our DFT code's own output counts t from the input's dielectric_boundary, midway between the two sides, and lacks that small part, so it prints another value.", "with_relaxed_ions": {"method": "r²SCAN+rVV10, on 4×4 k-points with 0.15 eV of Gaussian smearing. A charged sheet over the film draws in 3×10¹² electrons per cm², and the values come from a straight line through the potential's change in the film. The ions relax in its field, at 0 K, with the film free along its normal and in shear but clamped in its plane. Constant forces cancel those that the first relaxation left.", "program": "Our DFT code (PAW, 500 eV)", "known_error": "The permittivity was a median of 4% from measurements at room temperature, on 39 crystals, but four of the five measured above 30 came out 18 to 110% too high. The inverse capacitance failed its check, and in trials on about 40 stacks a thicker film, a tighter relaxation or an electrode's finer k-mesh moved it by up to 0.8 m²/F, but for one that then fell into another structure.", "warnings": ["Some of these results are doubtful; see the notes after them."], "errors_from_the_lines_bend_and_any_leak_alone": {"permittivity": 0.2, "inverse_capacitance_m2_per_F": 0.2}, "static_permittivity": 11.3, "inverse_interface_capacitance_m2_per_F": -2.5, "added_oxide_thickness_A": -0.9, "notes_on_the_results": {"warnings": ["The gate stack's results may be inaccurate because the permittivity varies by 1.5% near the middle of the film. Use a thicker film of one material."]}}, "with_frozen_ions": {"method": "r²SCAN+rVV10, on 4×4 k-points with 0.15 eV of Gaussian smearing. A charged sheet over the film draws in 3×10¹² electrons per cm², and the values come from a straight line through the potential's change in the film. The ions are frozen.", "program": "Our DFT code (PAW, 500 eV)", "known_error": "The permittivity was 5% too high on average, against 36 measured crystals. This inverse capacitance wasn't compared with measurements. A k-mesh twice as fine moved it by up to 0.3 m²/F on ten electrodes. VASP repeated it within 0.5 on five of the six stacks that had a value in both codes.", "errors_from_the_lines_bend_and_any_leak_alone": {"permittivity": 0.004, "inverse_capacitance_m2_per_F": 0.05}, "electronic_permittivity": 3.09, "inverse_interface_capacitance_m2_per_F": 1.1, "added_oxide_thickness_A": 0.4}, "bulk_crystal": {"method": "The dielectric response of the film's bulk crystal in r²SCAN+rVV10, along the film's normal, at 0 K and in a fixed cell", "program": "our DFT code", "known_error": "Against measurements, the electronic value was 5% too high on average (41 crystals). The static one was a median of 5% off (43), but up to 60% too high where a mode is soft, and over three times too high in rutile.", "pressure_at_this_lattice_GPa": 0.8, "static_permittivity": 11.2, "electronic_permittivity": 3.08}, "structure": {"about": "As relaxed above. The first 150 atoms are the film's.", "cell_in_the_plane_A": [[0.0, 8.226], [-7.124, -4.113]], "symbols": "Al O O O Al Al O O O Al Al O O O Al Al O O O Al Al O O O Al Al O O O Al Al O O O Al Al O O O Al Al O O O Al Al O O O Al Al O O O Al Al O O O Al Al O O O Al Al O O O Al Al O O O Al Al O O O Al Al O O O Al Al O O O Al Al O O O Al Al O O O Al Al O O O Al Al O O O Al Al O O O Al Al O O O Al Al O O O Al Al O O O Al Al O O O Al Al O O O Al Al O O O Al Al O O O Al Ni Al Ni Al Ni Al Ni Al Ni Al Ni Al Ni Al Ni Al Ni Al Ni Al Ni Al Ni Al Ni Al Ni Al Ni Al Ni Al Ni Al Ni Al Ni Al Ni Al Ni Al Ni Al Ni Al Ni Al", "positions_A": "-6.93 -4.06 36.51; -1.38 2.69 36.36; -3.69 1.49 36.36; -1.49 0.10 36.36; -4.56 2.80 35.49; -2.19 1.43 35.22; -5.30 1.52 34.22; -3.08 2.80 34.22; -5.30 4.08 34.22; -2.19 4.17 33.33; -4.56 2.80 32.89; -3.84 1.32 32.04; -3.64 4.16 32.04; -1.45 2.91 32.04; -2.19 1.43 31.20; -6.93 4.17 30.71; -2.91 0.17 29.87; -0.73 1.43 29.87; -2.91 2.69 29.87; -4.56 2.80 29.03; -2.18 1.43 28.55; -3.83 4.06 27.71; -6.01 2.80 27.71; -3.83 1.54 27.71; -2.18 4.17 26.87; -4.56 2.80 26.39; -2.91 2.91 25.55; -5.48 4.17 25.55; -0.54 1.32 25.55; -2.18 1.43 24.71; -4.56 0.06 24.22; -1.46 2.69 23.39; -3.64 1.43 23.39; -1.46 0.17 23.39; -4.56 2.80 22.55; -2.19 1.43 22.07; -5.28 1.54 21.23; -3.10 2.80 21.21; -5.28 4.06 21.24; -2.19 4.17 20.35; -4.58 2.81 19.90; -3.82 1.32 19.08; -3.63 4.17 19.04; -1.46 2.91 19.03; -2.19 1.41 18.33; -4.56 0.09 17.75; -2.90 0.15 16.86; -0.73 1.43 16.96; -3.03 2.70 16.82; -4.82 2.91 16.10; -2.19 4.17 36.51; -3.75 -1.42 36.36; -6.06 -2.62 36.36; -3.86 4.21 36.36; 0.19 2.80 35.49; -4.56 5.54 35.22; -0.55 1.52 34.22; -5.46 -1.31 34.22; -0.55 4.08 34.22; -4.56 0.06 33.33; 0.19 2.80 32.89; -6.21 -2.79 32.04; -6.02 0.05 32.04; -3.83 -1.20 32.04; -4.56 5.54 31.20; -2.18 4.17 30.71; -5.29 4.28 29.87; -3.10 5.54 29.87; -5.29 -1.43 29.87; 0.19 2.80 29.03; -4.56 5.54 28.55; -6.21 -0.05 27.71; -1.27 2.80 27.71; -6.21 -2.57 27.71; -4.56 0.06 26.87; -6.93 -1.31 26.39; -5.29 -1.20 25.55; -0.73 4.17 25.55; -2.91 5.43 25.55; -4.56 5.54 24.71; -6.93 4.17 24.23; -3.83 -1.43 23.38; -6.01 -2.68 23.39; -3.83 4.28 23.39; 0.18 2.80 22.55; -4.55 5.55 22.06; -0.55 1.55 21.24; -5.48 -1.30 21.22; -0.55 4.06 21.20; -4.55 0.05 20.38; -6.92 -1.28 19.90; -6.22 -2.78 19.11; -6.04 0.08 19.03; -3.81 -1.20 19.05; -4.58 -2.69 18.13; 0.18 0.07 17.88; -5.39 4.28 17.04; -3.12 5.48 16.79; -5.24 -1.38 16.99; -6.73 -1.48 16.13; -4.56 0.06 36.51; -6.13 2.69 36.36; -1.31 5.60 36.36; -6.24 0.10 36.36; -2.19 6.91 35.49; -6.93 1.43 35.22; -2.92 5.63 34.22; -0.71 6.91 34.22; -2.93 -0.04 34.22; -6.93 4.17 33.33; -2.19 -1.31 32.89; -1.46 5.43 32.04; -1.27 0.05 32.04; -6.20 2.91 32.04; 0.19 5.54 31.20; -4.56 0.06 30.71; -0.54 4.28 29.87; -5.48 1.43 29.87; -0.54 6.80 29.87; -2.18 6.91 29.03; -6.93 1.43 28.55; -1.46 -0.05 27.71; -3.64 -1.31 27.71; -1.46 5.65 27.71; 0.19 8.28 26.87; -2.18 6.91 26.39; -0.54 7.02 25.55; -3.10 0.06 25.55; -5.29 1.32 25.55; 0.19 5.54 24.71; -2.18 4.17 24.23; -6.21 2.69 23.39; -1.27 5.54 23.38; -6.21 0.17 23.38; -2.18 6.92 22.55; -6.93 1.42 22.06; -2.90 5.64 21.20; -0.74 6.90 21.23; -2.91 -0.06 21.24; -6.93 4.18 20.44; -2.18 6.88 19.89; -1.44 5.41 18.96; -1.28 0.07 19.12; -6.23 2.90 19.12; -6.89 1.47 18.05; -2.21 4.14 17.69; -0.66 4.13 16.62; -5.42 1.43 16.91; -0.54 6.90 16.98; -2.11 6.82 16.21; -6.44 1.81 6.00; -5.26 3.87 6.50; -4.07 1.81 7.32; -6.44 1.81 8.24; -5.24 3.88 9.00; -4.07 1.80 9.82; -6.45 1.79 10.68; -5.24 3.85 11.43; -4.05 1.83 12.31; -6.38 1.77 13.13; -5.20 3.77 13.85; -2.21 1.48 15.76; -6.44 -2.30 6.00; -5.26 -0.24 6.50; -4.07 -2.30 7.32; -6.44 -2.30 8.24; -5.25 -0.25 9.01; -4.06 -2.30 9.83; -6.41 -2.32 10.66; -5.25 -0.25 11.49; -4.05 -2.30 12.34; -6.37 -2.38 13.13; -5.47 -0.43 13.94; -4.10 5.67 14.82; -2.88 3.87 6.00; -1.69 5.93 6.50; -0.50 3.87 7.32; -2.88 3.87 8.24; -1.70 5.92 9.00; -0.50 3.86 9.80; -2.87 3.87 10.67; -1.69 5.91 11.45; -0.51 3.83 12.26; -2.87 3.83 13.18; -1.85 6.14 13.87; -0.71 4.31 14.71; -2.88 -0.24 6.00; -1.69 1.81 6.50; -0.50 -0.24 7.32; -2.88 -0.24 8.24; -1.70 1.82 8.96; -0.51 -0.25 9.77; -2.90 -0.25 10.70; -1.70 1.81 11.37; -0.52 -0.24 12.17; -2.99 -0.12 13.23; -1.51 1.85 13.72; -0.35 7.92 14.48"}, "notes_on_the_results": {"warnings": ["The electrode's bonds have changed by 0.24 Å rms since it was joined, so it may no longer have the named structure.", "At the interface, 1 Al of the electrode's atoms lost at least half of their bonds within it."]}, "run_times": ["structure search with the learned potential PET-MAD and D3 (198 atoms): 425 s on 16 vCPUs (Intel Xeon).", "r²SCAN+rVV10 relaxation of the stack in our DFT code (198 atoms): 1,167 s on 32 vCPUs (AMD EPYC).", "r²SCAN+rVV10 gating of the stack with frozen ions in our DFT code (198 atoms): 942 s on 16 vCPUs (AMD EPYC).", "r²SCAN+rVV10 gating of the stack with relaxed ions in our DFT code (198 atoms): 4,146 s on 32 vCPUs (AMD EPYC).", "r²SCAN+rVV10 dielectric response of the bulk crystal in our DFT code (10 atoms): 32 s on 16 vCPUs (AMD EPYC)."]}